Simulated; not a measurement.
{"material": "amorphous Ca₀.₇Si₀.₃O₁.₃ on 4H-SiC", "family": "amorphous insulators on GaN and silicon carbide", "design": {"channel": "4H-SiC", "host": "Ca", "guest": "Si", "share": 0.3, "nitrogen": 0}, "what": "one cell of amorphous Ca₀.₇Si₀.₃O₁.₃", "formula": "Ca35O65Si15", "method": "Quenched from the melt with the learned potential PET-MAD, which also gave the vibrations, and relaxed with its cell in r²SCAN (our DFT code). The gap with vibrations is from one snapshot, so its difference from the gap at rest is noisy. A gap is at Γ. It passes over one filled level for every 20 anions, and up to as many empty ones that are spread over fewer than ten atoms. Our DFT code is version 0.2.0, and VASP is version 6.6.1, in our patched build r10. PET-MAD gives forces in two ways, as the gradient of its energy and by a quicker direct prediction, which needn't agree with it. This cell was quenched with the gradient, and the glasses in the method's own check against measurements with the direct forces. The optical permittivity is from r²SCAN in VASP.", "check_against_measurements": {"summary": "Barriers for holes were compared with 18 photoemission values from three groups, mostly of simple oxides on GaN. A change of insulator within one group's values was 0.63 eV off, against 1.03 eV for predicting no change, but among the metal oxides alone it was hardly better than predicting no change. Barriers for electrons failed the same check (1.6 eV off, no better than no change), and oxynitrides, the interface's own dipole and the other properties are unchecked.", "properties": {"barrier for holes": {"bar": "missed, with an error in a change of 0.63 eV, where 0.5 was allowed and predicting no change gives 1.03", "least_change_taken_as_resolved": "0.65 eV"}}, "failed": {"barrier for electrons": "an error in a change of 1.63 eV, against a bar of 0.50 and 1.60 for predicting no change"}}, "known_limit": "Against 12 measured cases on GaN and SiC, ten of this method's conduction edges were within about 0.8 eV, as often high as low. MgO's was about 3 eV too low, and that of an oxide of Al and Ti 1.5 eV too high. So a change in the barrier for electrons between insulators was no better than predicting none.", "caveats": ["By our own rule, a cell is partly crystallised if its cations' strongest Bragg peak is over half a perfect crystal's. Glassy ones have 0.15 to 0.4 of it, and some lie between.", "The hybrid's gaps of these glasses can miss those of real films by about 2 eV either way. Silica's is 9.9 eV against a measured 8.9 (Afanas'ev and Stesmans, 2000), and MgO's barriers on GaN are 2.3 eV for holes and 0.1 for electrons, against a measured 1.2 and 2.8 (Supardan and colleagues, 2019)."], "quench_ps": 13.8, "partly_crystallised": false, "density_g_cm3": 2.919, "optical_permittivity_zz": 2.899, "gap_ev": {"r2scan": 4.043, "hse06": 5.039, "dielectric_dependent_pbe0": 6.63, "dielectric_dependent_pbe0_with_vibrations": 6.178}, "cations": {"Ca": {"anions_around": 5.914, "median_bond_angstrom": 2.382}, "Si": {"anions_around": 4.0, "median_bond_angstrom": 1.635}}, "largest_force_left_ev_angstrom": 0.05, "structure_from_learned_potential": {"lattice_angstrom": [[11.813, 0.0, 0.0], [0.0, 11.813, 0.0], [0.0, 0.0, 11.813]], "sites_fractional": [["Ca", 0.592, 0.8949, 0.2183], ["O", 0.5877, 0.8948, 0.6182], ["O", 0.4787, 0.728, 0.2743], ["O", 0.2111, 0.3872, 0.7852], ["O", 0.6999, 0.8162, 0.4091], ["O", 0.221, 0.1237, 0.6264], ["Ca", 0.0689, 0.3624, 0.153], ["Ca", 0.2953, 0.2976, 0.9709], ["O", 0.1142, 0.932, 0.4587], ["Si", 0.8632, 0.0114, 0.1727], ["O", 0.854, 0.3593, 0.2027], ["O", 0.822, 0.4528, 0.4531], ["Ca", 0.7891, 0.1117, 0.7428], ["Si", 0.3331, 0.8012, 0.6912], ["Si", 0.571, 0.6418, 0.2132], ["O", 0.0471, 0.831, 0.8924], ["O", 0.6354, 0.5618, 0.3009], ["Si", 0.1523, 0.7507, 0.8443], ["Si", 0.4733, 0.4551, 0.5718], ["O", 0.052, 0.6148, 0.5483], ["Ca", 0.4327, 0.7587, 0.9408], ["Ca", 0.5528, 0.2623, 0.836], ["O", 0.7479, 0.6602, 0.6426], ["O", 0.1656, 0.7153, 0.2047], ["Ca", 0.7107, 0.5976, 0.4736], ["Ca", 0.28, 0.5432, 0.1823], ["O", 0.0811, 0.356, 0.539], ["O", 0.5283, 0.0894, 0.2392], ["O", 0.5767, 0.162, 0.0286], ["O", 0.4813, 0.4364, 0.7099], ["O", 0.8569, 0.0193, 0.591], ["O", 0.0126, 0.2245, 0.2933], ["Si", 0.2473, 0.094, 0.1046], ["O", 0.3707, 0.1776, 0.8481], ["Ca", 0.3501, 0.514, 0.8459], ["Ca", 0.08, 0.4836, 0.9197], ["O", 0.3723, 0.1666, 0.1114], ["O", 0.7575, 0.9388, 0.1289], ["O", 0.8582, 0.9646, 0.8719], ["Ca", 0.1118, 0.7462, 0.4365], ["Ca", 0.4523, 0.0393, 0.9533], ["O", 0.9783, 0.6614, 0.3146], ["Ca", 0.2404, 0.0389, 0.8009], ["O", 0.7517, 0.2825, 0.8768], ["O", 0.231, 0.4619, 0.0267], ["O", 0.2254, 0.0087, 0.2102], ["Ca", 0.8769, 0.299, 0.5357], ["Ca", 0.7518, 0.05, 0.4436], ["O", 0.406, 0.9096, 0.7548], ["O", 0.6754, 0.4796, 0.032], ["Ca", 0.8277, 0.5993, 0.0176], ["Ca", 0.1776, 0.5041, 0.627], ["Ca", 0.7229, 0.2969, 0.0656], ["Ca", 0.587, 0.6259, 0.7343], ["O", 0.8368, 0.7443, 0.8944], ["Ca", 0.3377, 0.2661, 0.68], ["O", 0.1698, 0.4407, 0.2943], ["O", 0.6014, 0.0208, 0.8171], ["Ca", 0.0028, 0.491, 0.4081], ["Ca", 0.6819, 0.381, 0.332], ["Ca", 0.773, 0.8396, 0.5955], ["O", 0.1129, 0.6294, 0.7974], ["Ca", 0.5116, 0.7853, 0.4685], ["O", 0.9562, 0.7587, 0.1217], ["O", 0.9362, 0.8202, 0.7072], ["O", 0.4704, 0.3907, 0.968], ["O", 0.7145, 0.21, 0.5889], ["O", 0.0607, 0.0866, 0.7962], ["O", 0.9686, 0.3111, 0.9451], ["O", 0.8781, 0.9789, 0.3058], ["O", 0.5587, 0.3045, 0.1975], ["O", 0.5665, 0.1353, 0.4475], ["O", 0.3334, 0.8138, 0.5568], ["O", 0.8814, 0.4861, 0.8512], ["O", 0.1584, 0.1952, 0.0806], ["Si", 0.465, 0.088, 0.3642], ["Ca", 0.3437, 0.8549, 0.2163], ["O", 0.5835, 0.8041, 0.8254], ["Si", 0.8802, 0.2394, 0.2621], ["Si", 0.5853, 0.2266, 0.5547], ["Si", 0.5428, 0.4999, 0.0113], ["O", 0.2388, 0.7464, 0.9496], ["O", 0.8377, 0.1492, 0.1582], ["Si", 0.9153, 0.8432, 0.8408], ["Si", 0.5099, 0.1914, 0.1442], ["O", 0.3745, 0.684, 0.7445], ["O", 0.9055, 0.2929, 0.7264], ["O", 0.7989, 0.2177, 0.3686], ["O", 0.6645, 0.719, 0.1439], ["O", 0.4868, 0.5639, 0.1273], ["O", 0.5048, 0.1964, 0.6565], ["O", 0.0167, 0.5508, 0.1091], ["O", 0.9874, 0.999, 0.1165], ["Ca", 0.921, 0.6212, 0.7005], ["Ca", 0.7047, 0.8761, 0.9576], ["O", 0.4686, 0.888, 0.0745], ["O", 0.3426, 0.4238, 0.5371], ["Si", 0.0322, 0.6645, 0.1863], ["O", 0.2041, 0.8331, 0.74], ["Ca", 0.8228, 0.7819, 0.2661], ["O", 0.5174, 0.5938, 0.914], ["Ca", 0.089, 0.2512, 0.7058], ["Ca", 0.2843, 0.0013, 0.502], ["Ca", 0.0326, 0.977, 0.6349], ["Ca", 0.2245, 0.3116, 0.4181], ["O", 0.5581, 0.3574, 0.5058], ["O", 0.2509, 0.0099, 0.9956], ["O", 0.4442, 0.951, 0.375], ["O", 0.5232, 0.5798, 0.5424], ["Ca", 0.0637, 0.0385, 0.3119], ["Si", 0.8723, 0.3472, 0.8487], ["O", 0.3503, 0.1553, 0.3881], ["Ca", 0.0001, 0.1199, 0.9648], ["Ca", 0.1142, 0.8647, 0.0687], ["Si", 0.552, 0.9134, 0.7471]]}, "structure_after_r2scan": {"lattice_angstrom": [[11.552, -0.295, -0.153], [-0.295, 11.538, -0.272], [-0.153, -0.272, 12.24]], "sites_fractional": [["Ca", 0.5887, 0.8782, 0.209], ["O", 0.5793, 0.8418, 0.6482], ["O", 0.4647, 0.7082, 0.2737], ["O", 0.2119, 0.3927, 0.7784], ["O", 0.7024, 0.8163, 0.4178], ["O", 0.2046, 0.1236, 0.6278], ["Ca", 0.0649, 0.3582, 0.1618], ["Ca", 0.3196, 0.3026, 0.975], ["O", 0.1302, 0.9337, 0.4584], ["Si", 0.869, 0.0042, 0.1707], ["O", 0.8707, 0.3573, 0.227], ["O", 0.8144, 0.4537, 0.4583], ["Ca", 0.8034, 0.1228, 0.7398], ["Si", 0.3217, 0.7966, 0.6852], ["Si", 0.5639, 0.6224, 0.222], ["O", 0.034, 0.8359, 0.8907], ["O", 0.6131, 0.5402, 0.3115], ["Si", 0.1403, 0.758, 0.8398], ["Si", 0.469, 0.4518, 0.5725], ["O", 0.0501, 0.621, 0.5478], ["Ca", 0.4211, 0.735, 0.9686], ["Ca", 0.564, 0.2491, 0.8085], ["O", 0.7478, 0.6593, 0.6413], ["O", 0.1745, 0.734, 0.2092], ["Ca", 0.7012, 0.5933, 0.477], ["Ca", 0.2798, 0.551, 0.176], ["O", 0.0688, 0.3592, 0.5374], ["O", 0.5221, 0.0707, 0.2408], ["O", 0.5916, 0.1053, 0.0355], ["O", 0.4882, 0.4261, 0.703], ["O", 0.8536, 0.0319, 0.5813], ["O", 0.0279, 0.2174, 0.3009], ["Si", 0.2469, 0.1008, 0.0993], ["O", 0.3759, 0.1749, 0.8439], ["Ca", 0.3692, 0.5068, 0.836], ["Ca", 0.0972, 0.494, 0.9254], ["O", 0.3854, 0.1572, 0.0997], ["O", 0.7577, 0.9253, 0.127], ["O", 0.8619, 0.9915, 0.8728], ["Ca", 0.1342, 0.7436, 0.4425], ["Ca", 0.4303, 0.0159, 0.9523], ["O", 0.9896, 0.6569, 0.3104], ["Ca", 0.2279, 0.0438, 0.7952], ["O", 0.7527, 0.2817, 0.8815], ["O", 0.2756, 0.4891, 0.9999], ["O", 0.2252, 0.0106, 0.1943], ["Ca", 0.862, 0.3078, 0.55], ["Ca", 0.7591, 0.0307, 0.4267], ["O", 0.3919, 0.9273, 0.7207], ["O", 0.6941, 0.4823, 0.0438], ["Ca", 0.8136, 0.6333, 0.0025], ["Ca", 0.1755, 0.5126, 0.6291], ["Ca", 0.7428, 0.2991, 0.069], ["Ca", 0.5895, 0.6517, 0.734], ["O", 0.8029, 0.7754, 0.8833], ["Ca", 0.332, 0.2683, 0.6825], ["O", 0.1793, 0.4445, 0.2961], ["O", 0.6104, 0.041, 0.7817], ["Ca", 0.9963, 0.4891, 0.4069], ["Ca", 0.6792, 0.3634, 0.3359], ["Ca", 0.7674, 0.8435, 0.6001], ["O", 0.0979, 0.6308, 0.7937], ["Ca", 0.5012, 0.7696, 0.4682], ["O", 0.956, 0.7398, 0.1202], ["O", 0.9275, 0.8364, 0.7089], ["O", 0.4986, 0.3808, 0.9497], ["O", 0.69, 0.2296, 0.6198], ["O", 0.0483, 0.0975, 0.7867], ["O", 0.9682, 0.3205, 0.9547], ["O", 0.8918, 0.9682, 0.2972], ["O", 0.585, 0.2811, 0.1821], ["O", 0.5821, 0.1408, 0.4338], ["O", 0.3152, 0.7888, 0.5536], ["O", 0.8816, 0.5012, 0.8665], ["O", 0.1725, 0.2141, 0.0866], ["Si", 0.4666, 0.0822, 0.3636], ["Ca", 0.3346, 0.858, 0.2358], ["O", 0.5332, 0.8555, 0.8643], ["Si", 0.8909, 0.2326, 0.2785], ["Si", 0.5714, 0.2224, 0.5498], ["Si", 0.5623, 0.4978, 0.006], ["O", 0.2293, 0.7605, 0.9422], ["O", 0.8375, 0.1436, 0.1741], ["Si", 0.903, 0.862, 0.8371], ["Si", 0.5262, 0.1603, 0.1392], ["O", 0.3681, 0.6864, 0.7455], ["O", 0.9053, 0.314, 0.736], ["O", 0.8118, 0.2118, 0.3822], ["O", 0.6663, 0.7042, 0.171], ["O", 0.4918, 0.5499, 0.1172], ["O", 0.4669, 0.1649, 0.6132], ["O", 0.0648, 0.5464, 0.1148], ["O", 0.9873, 0.001, 0.1054], ["Ca", 0.9215, 0.6207, 0.6932], ["Ca", 0.696, 0.9426, 0.953], ["O", 0.4414, 0.8783, 0.0898], ["O", 0.3324, 0.4196, 0.5445], ["Si", 0.0446, 0.6629, 0.1889], ["O", 0.194, 0.8333, 0.7365], ["Ca", 0.8284, 0.7703, 0.2729], ["O", 0.5472, 0.5979, 0.9159], ["Ca", 0.0813, 0.2594, 0.6983], ["Ca", 0.308, 0.0107, 0.5273], ["Ca", 0.0344, 0.9842, 0.6195], ["Ca", 0.2136, 0.3113, 0.4143], ["O", 0.5476, 0.3542, 0.503], ["O", 0.2274, 0.0245, 0.9841], ["O", 0.447, 0.9446, 0.3892], ["O", 0.5163, 0.5821, 0.5489], ["Ca", 0.083, 0.032, 0.3165], ["Si", 0.8728, 0.3593, 0.8595], ["O", 0.3507, 0.1478, 0.3851], ["Ca", 0.0115, 0.1226, 0.9588], ["Ca", 0.1145, 0.8654, 0.0645], ["Si", 0.5362, 0.9219, 0.7487]]}, "run_times": ["r²SCAN and HSE06 on the channel's crystal in our DFT code (8 atoms): 8 s on 16 vCPUs (Intel Xeon).", "melt and quench of the insulator on the channel with PET-MAD, 10 runs (286 atoms): 1,380 to 2,929 s each on 16 vCPUs (AMD EPYC).", "r²SCAN relaxation of the stack in our DFT code, 10 runs (382 atoms): 188 to 644 s each on 16 vCPUs (AMD EPYC, Intel Xeon).", "melt, quench and vibrations of the glass with PET-MAD, on its energy's gradient, 6 runs (115 atoms): 4,352 to 6,070 s each on 4 vCPUs (AMD EPYC).", "r²SCAN relaxation of the glass in our DFT code, 6 runs (115 atoms): 104 to 885 s each on 16 vCPUs (AMD EPYC, Intel Xeon).", "levels of the glass in our DFT code, once with HSE06 and twice with dielectric-dependent PBE0, 6 runs (115 atoms): 193 to 770 s each on 16 vCPUs (AMD EPYC, Intel Xeon)."]}